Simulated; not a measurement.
{"formula": "Ni4AuZn3", "space_group": "Pmma", "property": "plasma frequency and Fermi velocity", "method": {"name": "r²SCAN", "program": "The DFT code and BoltzTraP2 26.3.1", "known_error": "In our tests on 28 metals, its plasma frequencies missed the measured ones by 13% in the median and were mostly too high, most of all in the magnets Fe and FeSn, at 1.7 and 2.6 times the measured."}, "notes": ["BoltzTraP2 interpolated the bands from 3264 irreducible k-points. The sums over the Fermi surface are at 300 K, without spin–orbit coupling. The plasma frequency is Drude's, unscreened. All electrons are taken to have one mean free path λ, which isn't calculated. Correlations that make electrons heavier are left out."], "values": {"plasma_frequency_eV": 4.44, "rms_fermi_velocity_1e5_m_per_s": 4.5, "resistivity_times_mean_free_path_1e-16_ohm_m2": 11.9, "lowest_plasma_frequency_eV": 4.05, "highest_plasma_frequency_eV": 4.65, "resistivity_times_mean_free_path_along_best_axis_1e-16_ohm_m2": 10.8, "resistivity_times_mean_free_path_along_worst_axis_1e-16_ohm_m2": 14.5}, "structure": {"cell": {"a": 8.347, "b": 5.465, "c": 4.29}, "sites": [["Ni", "4g", 0, 0.2645, 0], ["Ni", "4k", 0.25, 0.2621, 0.3809], ["Au", "2c", 0, 0, 0.5], ["Zn", "2d", 0, 0.5, 0.5], ["Zn", "2e", 0.25, 0, 0.904], ["Zn", "2f", 0.25, 0.5, 0.8934]], "relaxed_in": "r²SCAN", "starting_structure": "a calculated one from the Alexandria database"}, "ground_state": {"method": "r²SCAN", "program": "dft", "energy_above_hull_meV_per_atom": 45, "magnetic_order": "none"}, "notes_on_the_results": {"notes": ["The plasma frequency is 4.65 eV along c, 4.59 along a and 4.05 along b, with a root mean square of 4.44. On their own k-mesh, these sums have 0.46 states per eV and atom at the Fermi level.", "The resistivity times λ is 10.8 × 10⁻¹⁶ Ω m² along a, 10.9 along c and 14.5 along b, with a harmonic mean of 11.9."]}, "run_times": {"this_property": ["r²SCAN single point with band energies, 13 runs (16 atoms, 240 k-points): from 14 s (bands at 80 k-points) to 47 s (bands at 320 k-points) on 16 vCPUs, summing to 7.1 min.", "BoltzTraP2, band interpolation and Boltzmann transport, 4 runs (16 atoms): from 6 s (11 bands, 192 irreducible k-points) to 18 s (11 bands, 1,188 irreducible k-points) on 4 vCPUs (Intel Xeon), summing to 38 s.", "BoltzTraP2, band interpolation and Boltzmann transport (16 atoms, 11 bands, 3,264 irreducible k-points): 82 s on 32 vCPUs (AMD EPYC).", "Together these used 2.7 vCPU-hours."]}}